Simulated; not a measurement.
{"property": "migration barrier, by several methods", "host": "BN", "host_structure": "zinc-blende", "defect": "interstitial Br", "charge": -1, "unpaired_electrons": 0, "definition": "The highest point of the lowest path that was found on which the guest can travel without end in at least one direction, counted from the defect's lowest form (a form is a relaxed local minimum), at a fixed charge and spin. As for diffusion in equilibrium, the path needn't pass through that form, though a guest that starts there has to get out of it first. The guest may take a host atom's site while that atom stays beside it (within 3.3 Å for the lowest form, unless the path has a lower one, and about 4.7 Å on the way, or 0.3 Å more in the larger cell). It leaves out the energy to form the defect, and any trapping at others. That path is r²SCAN's, for travel in all three dimensions, to within about 0.05 eV. A rough first look in r²SCAN tried the charges +1 and −1. This one was taken as the lowest of those over part of the gap. It needn't be the stable one at a given Fermi level.", "in_every_method": "The structures are r²SCAN's, in fixed supercells on the host's r²SCAN lattice, and the other methods' values are at those. A method shares the doubts of those that it builds on. There is no zero-point, thermal or spin–orbit term, and the two functionals have no added dispersion term. The values are for supercells with no spin polarisation, and a state with opposite moments on two parts of the defect can be lower. A charged cell has a uniform background, and no correction, which would nearly cancel in a barrier.", "check_against_measurements": "Only the two functionals were set against measurements of anything like this defect. The search can miss a lower form or path, which no later method would mend, and a measured barrier can include trapping or be along a harder direction.", "methods": [{"method": "r²SCAN", "program": "dft", "how": "Plane-wave PAW DFT, on the host's r²SCAN lattice, with the supercell fixed and all atoms free. Forms were relaxed from many starts and joined by climbing-image elastic bands, in r²SCAN at 420 eV, in 128 sites with one mean-value k-point. The search then went on from its low forms and hops in 432 sites with the Γ point. In all it took 248 relaxations and 272 bands in r²SCAN. r²SCAN's barrier is from single points on the deciding structures, at 520 eV with one mean-value k-point. Those runs were made earlier, and aren't among the times below.", "known_error": "It missed 10 loosely measured barriers of interstitials, most in nitrides, by 0.43 eV on average (at worst 1.15 too low).", "barrier_eV": 4.2}, {"method": "HSE06", "program": "dft", "how": "r²SCAN's value, plus the change from r²SCAN to HSE06 in self-consistent single points, in 128 sites at 520 eV with one mean-value k-point.", "known_error": "With its own structures it did about as well as r²SCAN on those.", "barrier_eV": 4.21}, {"method": "RPA+ on r²SCAN's orbitals", "program": "dft", "how": "r²SCAN's value, plus the change from r²SCAN to exact exchange with random-phase correlation and a local short-range correction, evaluated once on r²SCAN's orbitals. That is for the whole cell of 128 sites at 500 eV, without the cores' correlation, at the one k-point (½, ½, 0).", "known_error": "It wasn't checked on this sort of defect, and was no nearer than r²SCAN to other guests' measured barriers. Another k-point moved its change by up to 0.24 eV in a test with a small gap, and by 0.03 or less in four others.", "barrier_eV": 4.03, "each_run_with_its_scf": ["16.4 minutes on 32 vCPUs, with 21 GiB", "14.0 minutes on 32 vCPUs, with 21 GiB"]}, {"method": "RPA+ on HSE06's orbitals", "program": "dft", "how": "HSE06's value, plus the change from HSE06 to exact exchange with random-phase correlation and a local short-range correction, evaluated once on HSE06's orbitals. That is for the whole cell of 128 sites at 500 eV, without the cores' correlation, at the one k-point (½, ½, 0).", "known_error": "It wasn't checked on this sort of defect, and was no nearer than r²SCAN to other guests' measured barriers. Other k-points moved its change by up to 0.05 eV in five hops in Si and Ge.", "barrier_eV": 4.06, "each_run_with_its_scf": ["20.9 minutes on 32 vCPUs, with 27 GiB", "12.4 minutes on 32 vCPUs, with 27 GiB"]}, {"method": "CCSD(T) embedded in RPA+", "program": "dft", "how": "The value in RPA+ on HSE06's orbitals, plus the change when coupled cluster with singles, doubles and perturbative triples replaces it for 48 electrons on and around 1 Br, 9 B and 5 N, in the same cell and at the same k-point. It keeps about 8 to 11 virtual natural orbitals for each occupied one, with an MP2 correction for more. The rest of the crystal stays in RPA+.", "known_error": "It wasn't checked on this sort of defect, and was no nearer than r²SCAN to other guests' measured barriers. A larger region or more virtual orbitals moved it by up to 0.03 eV in five simple closed-shell hops.", "barrier_eV": 4.02, "each_run_with_its_scf_and_rpa": ["52.2 minutes on 32 vCPUs, with 28 GiB", "44.2 minutes on 32 vCPUs, with 28 GiB"]}], "warnings_in_those_runs": {"correlation_precision": "With these settings, the correlated method runs partly below double precision."}, "structures": {"about": "r²SCAN's places in the smaller cell, in Å, of the atoms near the change, at the minimum and then at the saddle, where like atoms are paired by nearness. The saddle needn't lie beside the minimum, so the arrows needn't show a single hop, and an atom's periodic image may be nearer to the guest than the place that is shown. A star marks CCSD(T)'s region.", "unit_cell_ang": [[3.61, 0.0, 0.0], [0.0, 3.61, 0.0], [0.0, 0.0, 3.61]], "supercell_ang": [[0.0, 7.219, 7.219], [7.219, 0.0, 7.219], [7.219, 7.219, 0.0]], "atoms": ["Br* 0.00 0.00 0.00 → -0.05 0.04 0.91", "B* -1.61 0.75 -1.73 → -0.87 0.86 -1.03", "N* 0.63 1.53 -1.55 → 0.29 0.05 -0.94", "N* -0.61 1.62 -1.95 → 0.03 1.87 -1.77", "N* -1.55 -0.59 -1.52 → -1.80 -0.14 -1.75", "B* -1.01 2.69 -2.73 → -0.83 2.66 -2.63", "B* 1.17 -1.20 -0.93 → 1.08 -1.10 -1.00", "B* 1.14 2.57 -0.74 → 0.98 2.62 -0.82", "B* 1.18 0.71 -2.58 → 0.90 0.65 -2.36", "B* -2.76 1.04 -2.70 → -2.64 0.77 -2.60", "N* -1.86 1.75 0.17 → -1.72 1.68 0.11", "B* 1.17 0.89 1.17 → 1.34 1.08 1.24", "B* -0.93 -1.18 1.16 → -1.08 -1.36 1.20", "N* 2.04 -0.22 -1.72 → 2.11 -0.21 -1.76", "B* -0.80 0.76 2.83 → -0.73 0.69 2.77", "N -1.85 1.82 -3.67 → -1.72 1.68 -3.50", "N 0.10 1.69 1.94 → 0.23 1.89 2.02", "N -1.73 -0.14 1.95 → -1.92 -0.26 2.00", "N 2.02 1.70 0.19 → 1.97 1.72 0.08", "N 0.18 -2.05 -1.71 → 0.10 -2.04 -1.75", "B -0.75 -1.15 -2.57 → -0.83 -1.07 -2.60", "N -3.65 1.79 -1.69 → -3.51 1.68 -1.67", "N -1.80 3.56 -1.71 → -1.72 3.50 -1.68", "B -2.67 2.61 -0.76 → -2.62 2.59 -0.76", "B -2.60 -1.15 -0.76 → -2.64 -1.03 -0.80", "N 0.09 3.48 -3.48 → 0.09 3.49 -3.50", "N 1.94 -0.13 1.97 → 2.05 -0.07 2.01", "N 0.10 -1.97 1.96 → 0.04 -2.07 1.99", "N 1.95 3.50 -1.68 → 1.91 3.49 -1.70", "N 1.96 1.66 -3.52 → 1.92 1.68 -3.50", "N 0.11 -0.14 -3.46 → 0.08 -0.15 -3.47", "B 1.01 -1.04 2.85 → 0.99 -1.02 2.84", "N 0.09 3.44 0.08 → 0.11 3.51 0.12", "B 2.87 0.75 -0.76 → 2.86 0.74 -0.82", "B -0.83 0.81 -4.37 → -0.80 0.77 -4.37", "B 2.83 2.58 -2.59 → 2.80 2.56 -2.61", "B -0.85 2.55 0.97 → -0.76 2.62 1.04", "N -1.73 -2.04 0.19 → -1.76 -2.02 0.08", "B -2.63 0.80 0.99 → -2.65 0.73 1.03", "N -3.51 -0.11 -3.47 → -3.50 -0.13 -3.48", "N 1.93 -1.96 0.13 → 1.87 -1.91 0.14", "N -3.51 -0.14 0.09 → -3.53 -0.15 0.11", "B 1.00 4.37 -2.57 → 1.00 4.38 -2.60", "B -0.82 4.36 -0.81 → -0.80 4.39 -0.78", "N 0.10 -0.14 3.73 → 0.11 -0.15 3.75", "B 1.00 2.56 -4.37 → 1.02 2.56 -4.37", "B -4.42 0.79 -0.80 → -4.42 0.77 -0.78", "B 2.83 -1.04 1.04 → 2.82 -1.01 1.03", "B 1.01 -2.86 1.04 → 0.98 -2.86 1.03", "B -0.78 -2.88 -0.76 → -0.80 -2.88 -0.81", "N 3.73 1.66 -1.68 → 3.73 1.67 -1.71", "N -1.69 -1.97 -3.50 → -1.72 -1.95 -3.50", "B 2.87 -1.07 -2.61 → 2.89 -1.06 -2.62"]}, "run_times": ["r²SCAN single point, in the DFT code, 2 runs (129 atoms): 8 to 10 s each on 16 vCPUs (AMD EPYC).", "HSE06 single point, in the DFT code, 2 runs (129 atoms): 25 to 28 s each on 16 vCPUs (AMD EPYC).", "RPA+ single point on r²SCAN's orbitals, in the DFT code, 2 runs (129 atoms): 841 to 982 s each on 32 vCPUs (AMD EPYC, Intel Xeon).", "RPA+ single point on HSE06's orbitals, in the DFT code, 2 runs (129 atoms): 744 to 1,256 s each on 32 vCPUs (AMD EPYC, Intel Xeon).", "CCSD(T) within RPA+ single point on HSE06's orbitals, in the DFT code, 2 runs (129 atoms): 2,655 to 3,132 s each on 32 vCPUs (Intel Xeon)."]}